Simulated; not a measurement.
{"formula": "Mn4ZnInC2", "space_group": "P-6m2", "property": "magnetocrystalline anisotropy and orbital moments", "method": {"name": "r²SCAN with spin–orbit coupling, in the projected form, by second variation, summed by tetrahedra", "program": "dft", "known_error": "On 20 ferromagnetic metals in our tests, given their measured structures and orders, it had the measured easy direction for 16 and the anisotropy constant within a factor of two for 10, but another order can reverse its sign. r²SCAN has no unique form for spins that can tilt. On 60 random magnets with small cells, in the DFT code but with smearing, older PAW data and coarser k-meshes, the spin–orbit part in its multicollinear form, which we trust less, differed from the projected form's by a median of 21%, and had the other sign for 6. In the projected form, second variation came within 10% of self-consistent runs for 56 of the 58 of those that had both."}, "notes": ["The anisotropy is for 0 K, and includes the dipolar energy. We haven't tested the orbital moments against measurements.", "The remaining notes are on the crystal's structure and ground state.", "r²SCAN can give a metal moments that are too large, or that the real one lacks, and can choose the wrong order."], "structure": {"cell": {"a": 2.95, "c": 12.952}, "sites": [["Mn", "2g", 0, 0, 0.3223], ["Mn", "2h", "1/3", "2/3", 0.1618], ["Zn", "1a", 0, 0, 0], ["In", "1d", "1/3", "2/3", 0.5], ["C", "2i", "2/3", "1/3", 0.2417]], "relaxed_in": "r²SCAN", "starting_structure": "a calculated one from the Open Quantum Materials Database"}, "values": {"anisotropy_constant_MJ_per_m3": 0.95, "anisotropy_energy_meV_per_magnetic_atom": 0.14, "easy_axis": "c", "direction_is_clear_of_the_k_point_error": true, "orbital_moments_μB": {"spins along c": {"Mn1": 0.019, "Mn2": 0.016}, "spins along a": {"Mn1": 0.018, "Mn2": 0.012}}}, "ground_state": {"method": "r²SCAN", "program": "dft", "energy_above_hull_meV_per_atom": null, "magnetic_order": "antiferromagnetic"}, "notes_on_the_results": {"notes": ["In the calculated order, spins are parallel out to 3.99 Å, and opposed in all of the Mn2–Mn2 pairs at 4.19 Å and in all of the Mn1–Mn1 pairs at 4.60 Å. An element's sites are numbered as they come in the structure. The real crystal's pattern can be another.", "Spin–orbit coupling is added to the collinear state by second variation. In r²SCAN the spin moments within atomic spheres are Mn1 ±2.51, Mn2 ±2.60, C ±0.30 μB.", "The easy axis is c. Spins at right angles to it, along a, cost 0.145 meV per magnetic atom more, so K = 0.95 MJ/m³, to within about 0.03 from the k-points and how they are summed.", "In meV per magnetic atom, the energy along a less that along c is made of +0.267 from spin–orbit coupling in second variation with smearing, +0.002 from removing the smearing and −0.124 from the dipolar fields between the atoms (without a sample's shape). Half the change in each element's spin–orbit energy is Mn +0.225, Zn +0.007, In +0.033, C +0.000. That splits what two elements cause together equally between them, and would add up to the first part if second order were exact.", "Orbital moments are means over a site's atoms, projected on orthogonalised (Löwdin) atomic orbitals, in second variation, and positive where parallel to the atom's spin.", "The dipolar part is summed over the spin density of the run without spin–orbit coupling. It leaves out each atom's field on itself, taking an atom to be all the points that lie nearest to it. With touching spheres as the atoms, it would be −0.119 meV per magnetic atom, in place of −0.124.", "In its projected form, r²SCAN sees the spin density only along the direction that is being tested, so a tilt of the spins away from that direction has no exchange field.", "The finest k-mesh has 4,056 points. The directions' energies are summed on it by tetrahedra, which have no smearing but converge more slowly with the k-mesh. The density, the spin and orbital moments and the elements' shares have a Gaussian smearing of 0.1 eV. The PAW data and the cutoff, of 528 eV, are the defaults of the DFT code.", "The remaining notes are on the crystal's structure and ground state.", "The energy above the hull isn't given."]}, "run_times": {"this_property": ["r²SCAN single point (8 atoms, 507 k-points, spin-polarised): 38 s on 4 vCPUs (Intel Xeon).", "NumPy and SciPy, dipolar sum over the spin density: 6 s on 4 vCPUs (Intel Xeon).", "r²SCAN single point with force-theorem magnetic anisotropy, continued from the converged state (8 atoms, 507 k-points, 4,056-point k-mesh for the non-self-consistent bands, spin-polarised): 7.4 min on 4 vCPUs (Intel Xeon).", "Together these used 33 vCPU-minutes."]}}